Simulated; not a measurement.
{"formula": "Sb5O6(PO4)", "space_group": "P2_12_12_1", "property": "band gap", "method": {"name": "HSE06, without phonons or spin–orbit coupling, but for the values that name the coupling", "program": "dft", "known_error": "In our tests on crystals other than halides to which it gave 4 to 6 eV, HSE06 missed 14 measured band gaps by 0.4 eV on average, nearly always too narrow, and 28 edges of absorption by as much, either way."}, "notes": ["HSE06's band edges were sought on its k-mesh, at points where the ground state's bands lie at or near their edges, and where its own levels pointed to a narrower gap. So a place that symmetry doesn't fix is usually taken from those bands, and is only rough.", "The change that spin–orbit coupling makes to the gap is from HSE06 made self-consistent with it.", "Coordinates of k are in the reciprocal axes of the conventional cell."], "structure": {"cell": {"a": 6.838, "b": 7.187, "c": 20.028}, "sites": [["Sb", "4a", 0.0903, 0.2305, 0.1456], ["Sb", "4a", 0.0915, 0.4957, 0.8047], ["Sb", "4a", 0.1092, 0.5339, 0.5004], ["Sb", "4a", 0.1244, 0.7232, 0.1886], ["Sb", "4a", 0.1493, 0.979, 0.8393], ["P", "4a", 0.0967, 0.0952, 0.5271], ["O", "4a", 0.0323, 0.9803, 0.3434], ["O", "4a", 0.0674, 0.6308, 0.2803], ["O", "4a", 0.0668, 0.1767, 0.5973], ["O", "4a", 0.0764, 0.4707, 0.9944], ["O", "4a", 0.1127, 0.2611, 0.4757], ["O", "4a", 0.1215, 0.6288, 0.4099], ["O", "4a", 0.1546, 0.09, 0.7463], ["O", "4a", 0.1502, 0.454, 0.7025], ["O", "4a", 0.2166, 0.0222, 0.0222], ["O", "4a", 0.2256, 0.737, 0.7999]], "relaxed_in": "r²SCAN", "starting_structure": "a measured one from the Crystallography Open Database"}, "values": {"band_gap_eV": 4.33, "gap_type": "direct", "valence_top_at": "near k = (0.33, 0, 0)", "conduction_bottom_at": "near k = (0.33, 0, 0)", "least_direct_gap_eV": 4.33, "band_gap_with_spin_orbit_eV": 4.26, "least_direct_gap_with_spin_orbit_eV": 4.26}, "ground_state": {"method": "r²SCAN", "program": "dft", "energy_above_hull_meV_per_atom": 6, "band_gap_eV": 3.67, "band_gap_with_spin_orbit_eV": 3.6, "magnetic_order": "none"}, "notes_on_the_results": {"notes": ["The valence bands are as high at the zone-boundary point k = (0.5, 0, 0), to within 0.01 eV.", "The conduction bands are as low at the zone-boundary point k = (0, 0, 0.5), to within 0.01 eV."]}, "run_times": {"this_property": ["HSE06 single point with band energies, 2 runs (64 atoms, 9 k-points): 88 s (bands at 3 k-points) and 2.6 min (bands at 7 k-points) on 32 vCPUs.", "HSE06+SOC single point with band energies (64 atoms, 9 k-points, bands at 3 k-points): 13 min on 32 vCPUs (AMD EPYC).", "Together these used 9.4 vCPU-hours."]}}